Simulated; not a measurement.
{"formula": "LaScO2Se", "space_group": "Cmcm", "property": "band gap under pressure", "method": {"name": "r²SCAN, from cells of slightly less and more volume with the shape and atoms relaxed, at 0 K", "program": "dft", "known_error": "In our tests of r²SCAN on nine mostly stiff crystals without moments, the gap's dE/d ln V was on average 1.0 eV from the measured one and its dE/dP 7 meV per GPa, though a soft crystal's error per GPa can be many times that."}, "notes": ["The remaining notes are on the crystal's structure and ground state.", "The gap in r²SCAN is typically 20 to 30% too narrow, by our tests."], "caution": "Some of these results are doubtful; see the notes after them.", "values": {"gap_slope_with_pressure_meV_per_GPa": null, "gap_slope_with_log_volume_eV": null, "least_direct_gap_slope_with_log_volume_eV": -1.8, "hydrostatic_bulk_modulus_GPa": 81.6}, "structure": {"cell": {"a": 5.478, "b": 12.254, "c": 5.397}, "sites": [["La", "4c", 0, 0.1125, 0.25], ["Sc", "4c", 0, 0.4316, 0.25], ["O", "8e", 0.2643, 0, 0], ["Se", "4c", 0, 0.7502, 0.25]], "relaxed_in": "r²SCAN", "starting_structure": "a calculated one from the Alexandria database"}, "ground_state": {"method": "r²SCAN", "program": "dft", "energy_above_hull_meV_per_atom": 95, "band_gap_eV": 2.63, "magnetic_order": "none"}, "notes_on_the_results": {"notes": ["With 2% less and more volume (steps of 0.02 in ln V), and the shape and atoms relaxed, the pressure changes by +1.70 and −1.57 GPa, which is a bulk modulus of 81.6 GPa. Each 1% of volume changes a by 0.28%, b by 0.46% and c by 0.26%.", "The r²SCAN gap changes by +32 meV when squeezed and by −41 meV when stretched. Those make no single slope, as the top of the valence bands moves to another k-point when squeezed. The squeezed side alone gives a dE/d ln V of −1.58 eV and the stretched side −2.06, and neither counts as a result.", "The least direct gap changes by +32 meV when squeezed and by −40 meV when stretched, so its dE/d ln V is −1.80 eV and its dE/dP is 22.1 meV per GPa.", "In this method a strain lowers the structure's energy, so it is mechanically unstable, and these results are for it with its symmetry kept."]}, "run_times": {"this_property": ["r²SCAN relaxation in a fixed cell, 6 runs (10 atoms, 200 k-points): from 7 s (1 step) to 14 s (5 steps) on 16 vCPUs (AMD EPYC), summing to 65 s.", "r²SCAN single point with band energies, 3 runs (10 atoms): from 14 s (75 k-points, bands at 49 k-points) to 14 s (48 k-points, bands at 50 k-points) on 4 vCPUs (AMD EPYC), summing to 42 s.", "Together these used 20 vCPU-minutes."]}}